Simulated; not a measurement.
{"formula": "La2Cu3Ga", "space_group": "Fmmm", "property": "surface energy and work function", "of": {"face": "(1 1 1)", "termination": "2 Cu, with 2 La at 0.41 Å beneath it as cut"}, "method": {"name": "r²SCAN on a slab", "program": "dft", "known_error": "In our r²SCAN tests, work functions were 0.2 eV too low on average and up to 0.7 (37 faces of 16 crystals), and five elements' mean surface energies within 21% of measurement; compounds' are untested."}, "notes": ["The surface stress is rough: in our test on one face of a metal, it went from 0.8 to 1.9 N/m with the mesh and the thickness.", "The slab is bare and stoichiometric. A learned potential (PET-OMat) chose its cut and starting positions, from which r²SCAN relaxed it, with its middle held. A reconstruction may have been missed, and no other thickness was tried."], "values": {"surface_energy_J_per_m2": 0.96, "work_function_eV": 3.21, "tensile_surface_stress_averaged_over_directions_N_per_m": 0.5, "outer_atoms_move_out_from_slab_middle_A": {"Cu": -0.27}}, "structure": {"cell": {"a": 7.973, "b": 8.632, "c": 15.084}, "sites": [["La", "8f", 0.25, 0.25, 0.25], ["La", "8g", 0.2381, 0, 0], ["Cu", "8i", 0, 0, 0.1675], ["Cu", "16m", 0, 0.2482, 0.4173], ["Ga", "8i", 0, 0, 0.3353]], "relaxed_in": "r²SCAN", "starting_structure": "a calculated one from the Alexandria database", "slab": {"atoms": 24, "thickness_A": 10.9, "surface_cell": {"a": 5.88, "b": 8.53, "gamma": 108.5}}}, "ground_state": {"method": "r²SCAN", "program": "dft", "energy_above_hull_meV_per_atom": 37, "magnetic_order": "none"}, "notes_on_the_results": {"notes": ["The cut breaks 21.0 La–Cu (3.14 to 3.22 Å), 4.2 Cu–Cu (2.52 Å), 4.2 La–Ga (3.21 Å) and 4.2 La–La (3.80 to 3.99 Å) bonds per nm², for the two new faces together.", "Another cut of this face gives 0.95 J/m²."]}, "run_times": {"this_property": ["The learned potential PET-OMat, first guess at the structure, which DFT may not use (12 atoms): 12 s on 4 vCPUs (Intel Xeon).", "The learned potential PET-OMat, screening and relaxations of candidate slabs, 3 runs (at most 112 atoms): from 54 s (1 face) to 4.0 min (13 faces) on 16 vCPUs, summing to 6.1 min.", "r²SCAN relaxation in a fixed cell, 5 runs (cell with vacuum): from 3.6 min (24 atoms, 35 k-points, 4 steps) to 44 min (48 atoms, 28 k-points, 6 steps) on 16 vCPUs, summing to 91 min.", "r²SCAN single point, 9 runs: from 70 s (12 atoms, 784 k-points) to 17 min (48 atoms, 50 k-points, cell with vacuum) on 16 vCPUs, summing to 46 min.", "Together these used 38 vCPU-hours.", "These runs were for 5 cuts of its faces together."]}}